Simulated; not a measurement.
{"formula": "Cd0.875Pb0.125S", "space_group": "P6_3mc", "property": "random alloy", "of": {"alloy": "Cd1-xPbxS", "x": 0.125}, "method": {"name": "r²SCAN+rVV10 on a special quasirandom cell of 96 atoms, at 0 K and without the entropy of mixing; the gap is HSE06's without spin–orbit coupling, self-consistent on one k-point, plus what a dense mesh adds in the end members, and with degenerate band edges averaged", "program": "The DFT code, and icet 4.0 for the arrangement", "known_error": "In our tests on 14 alloys of tetrahedral semiconductors, the gap (with spin–orbit coupling, where that was calculated) was on average 0.2 eV narrower than the measured one (mostly at low temperature)."}, "notes": ["The distances are means over each shared site's 4 nearest atoms in the structure that is given, and leave out any bond that the cell has formed since.", "The formation energy is relative to hcp Cd, fcc Pb and orthorhombic S₈."], "caution": "Some of these results are doubtful; see the notes after them.", "structure": {"cell": {"a": 4.165, "c": 6.844}, "sites": [[{"Cd": 0.875, "Pb": 0.125}, "2b", "1/3", "2/3", 0], ["S", "2b", "1/3", "2/3", 0.3762]], "relaxed_in": "r²SCAN+rVV10", "starting_structure": "one between the relaxed CdS and PbS, both begun in the structure of CdS, which is a measured one from the Crystallography Open Database"}, "values": {"band_gap_eV": 2.1, "band_gap_with_spin_orbit_eV": null, "gap_type": null, "bowing_at_this_x_eV": null, "end_members_gaps_in_this_structure_eV": {"CdS": 2.23}, "mixing_energy_meV_per_atom": 24.7, "interaction_parameter_eV_per_shared_site": 0.453, "formation_energy_eV_per_atom": -0.727, "density_g_per_cm3": 5.05, "volume_Å3_per_atom": 25.7, "volume_above_vegards_law_percent": -0.9, "mean_lengths_of_the_given_structures_bonds_Å": {"Cd–S": 2.54, "Pb–S": 2.82}}, "ground_state": {"method": "r²SCAN+rVV10", "program": "dft", "energy_above_hull_meV_per_atom": 44}, "notes_on_the_results": {"notes": ["The cell didn't keep the structure that is given, since its atoms moved up to 1.0 Å from their sites, so its values are those of a distorted form.", "The valence top has only 5% of its weight at Γ. So the gap is neither direct nor indirect, and may be that of an impurity level within CdS's gap.", "The gap with spin–orbit coupling has no value, since the valence top's levels lie 0.10 eV apart in this cell, and the coupling moves them differently. Taken as it stands, the coupling's change of −0.05 eV would give 2.05 eV.", "The bowing has no value, since the end members' structures differ too much. Taken as they stand, the gaps would give 4.15 eV.", "That figure is of the gap at Γ, which is 2.23 eV in CdS and 4.83 in PbS.", "In the form that it relaxes to, PbS has a gap of 1.93 eV.", "PbS relaxes far from this structure, into space group P6_3/mmc, and the mixing energy and Vegard's law are taken from that form.", "By a learned potential, PbS would distort in this structure and gain 18 meV per atom. Its energy and volume leave that out, while the alloy's cell was free to distort, so the mixing energy may be too low, and the departure from Vegard's law may be the distortion's.", "Among measured and predicted phases the hull is of CdS (P6_3mc) and PbS (Fm-3m), and lies 19 meV per atom below those end members.", "The structure is the supercell's average, in CdS's symmetry, and the atoms lie up to 0.99 Å from its sites. A learned potential took the relaxation's first steps, and DFT finished it."]}, "run_times": {"this_property": ["r²SCAN+rVV10 single point, 2 runs (4 atoms): 6 s (144 k-points, spin-polarised) and 7 s (486 k-points) on 4 vCPUs (AMD EPYC).", "r²SCAN+rVV10 relaxation (4 atoms, 144 k-points, 5 steps): 4 s on 4 vCPUs (AMD EPYC 9R45).", "r²SCAN+rVV10 single point with band energies, 2 runs (4 atoms, 144 k-points): 6 s (bands at 3 k-points) and 7 s (bands at 64 k-points) on 4 vCPUs (AMD EPYC).", "The learned potential PET-MAD, first guess at the structure, which DFT may not use (4 atoms): 12 s on 4 vCPUs (AMD EPYC).", "r²SCAN+rVV10 single point, 4 runs (4 atoms): from 7 s (192 k-points) to 10 s (100 k-points, spin-polarised) on 4 vCPUs (AMD EPYC), summing to 34 s.", "r²SCAN+rVV10 relaxation, 6 runs (4 atoms): from 6 s (100 k-points, 3 steps) to 13 s (75 k-points, 11 steps) on 4 vCPUs (AMD EPYC), summing to 51 s.", "r²SCAN+rVV10 relaxation (96 atoms, 2×2×2 k-mesh, 7 steps): 2.7 min on 16 vCPUs (AMD EPYC).", "r²SCAN+rVV10 single point with band energies, 5 runs (4 atoms): from 5 s (100 k-points, bands at 24 k-points) to 7 s (100 k-points, bands at 70 k-points) on 4 vCPUs (AMD EPYC), summing to 30 s.", "r²SCAN+rVV10 single point with band energies (96 atoms, 1 k-point, bands at 1 k-point): 25 s on 16 vCPUs (AMD EPYC).", "The learned potential PET-MAD, relaxations of the shaken end members, with the choice of their supercell (96 atoms): 2.3 min on 4 vCPUs (AMD EPYC).", "HSE06 single point with band energies, 4 runs (4 atoms, bands at 4 k-points): from 14 s (100 k-points) to 23 s (144 k-points) on 16 vCPUs (AMD EPYC), summing to 71 s.", "icet and the learned potential PET-MAD, search for a special quasirandom structure, and its relaxation to start DFT from (96 atoms): 3.1 min on 4 vCPUs (AMD EPYC).", "r²SCAN+rVV10+SOC single point with band energies, 2 runs (4 atoms, 24 k-points, bands at 4 k-points): 9 to 13 s each on 4 vCPUs (AMD EPYC).", "r²SCAN+rVV10+SOC single point with band energies (96 atoms, 1 k-point, bands at 1 k-point): 1.7 min on 16 vCPUs (AMD EPYC).", "HSE06 single point with unfolded bands (96 atoms, 1 k-point, bands at 1 k-point): 16 min on 32 vCPUs (AMD EPYC).", "Together these used 11 vCPU-hours.", "Its runs, timed or not, include those on its pure end members."]}}